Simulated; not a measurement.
{"formula": "ZrTi2Ni3PdAs4", "space_group": "Pm", "property": "Bader charges", "method": {"name": "r²SCAN, with Bader's analysis of the density", "program": "our DFT code", "known_error": "In our tests on over 100 crystals, our DFT code's and VASP's mean charges of an element differed by 0.01 e in the median, and by about 0.3 e at most, in perchlorates, where our DFT code's match a calculation with all the electrons."}, "notes": ["Sites are numbered by element in the order of the structure's list, and are given only where an element's atoms differ by 0.05 e or more.", "A Bader charge is not an oxidation state: in a salt it's usually smaller, and in an alloy it also counts how the atoms share the space.", "Our own script averages the atoms' charges, and gives any maximum of the density on a bond between two like atoms of a non-metal or metalloid to those atoms.", "Electrons between the atoms, as in an electride, count as an atom's unless the density has a maximum there."], "structure": {"cell": {"a": 6.236, "b": 3.752, "c": 7.316, "beta": 90.83}, "sites": [["Zr", "1a", 0, 0, 0], ["Ti", "1b", 0.0693, 0.5, 0.3695], ["Ti", "1b", 0.565, 0.5, 0.4952], ["Ni", "1a", 0.3994, 0, 0.2409], ["Ni", "1a", 0.8887, 0, 0.6241], ["Ni", "1b", 0.6847, 0.5, 0.1252], ["Pd", "1b", 0.167, 0.5, 0.7443], ["As", "1a", 0.289, 0, 0.5474], ["As", "1a", 0.776, 0, 0.3159], ["As", "1b", 0.3091, 0.5, 0.0712], ["As", "1b", 0.7502, 0.5, 0.8014]], "relaxed_in": "r²SCAN", "starting_structure": "a calculated one from the Open Quantum Materials Database"}, "values": {"mean_charges_e": {"Zr": 1.68, "Ti": 1.43, "Ni": -0.15, "Pd": -0.46, "As": -0.9}, "charges_of_unlike_sites_e": {"As1": -0.89, "As2": -1.17, "As3": -0.83, "As4": -0.7}, "mean_basin_volumes_Å3": {"Zr": 13.4, "Ti": 10.3, "Ni": 12.9, "Pd": 17.8, "As": 20.2}}, "ground_state": {"method": "r²SCAN", "program": "our DFT code", "energy_above_hull_meV_per_atom": 26, "magnetic_order": "none"}, "run_times": {"this_property": ["Our DFT code, r²SCAN single point with Bader charges (11 atoms, 512 k-points): 34 s on 16 vCPUs (AMD EPYC)."]}}